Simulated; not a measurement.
{"formula": "Zn2Si2AsP3", "space_group": "C2", "property": "point defect", "of": {"defect": "As on P's site", "site": ["P", "4c", 0.2499, 0.7595, 0.268]}, "method": {"name": "r²SCAN supercell at one k-point, searched from several starting structures in PBEsol, corrected for its size, and set against HSE06's band edges", "program": "VASP 6.6.1, with our DFT code for the band edges and the permittivity, and pydefect 0.10.1 for the correction", "known_error": "This sort of defect wasn't checked systematically, but donors' levels deeper than 0.1 eV were 0.4 eV from measured ones on average, and anion vacancies' 0.6 eV; formation energies were 0.5 eV off for Schottky and Frenkel pairs, nearly all in halides, and a like calculation of neutral oxygen vacancies was 0.8 eV off."}, "notes": ["An electron that might trap itself beside it wasn't sought. Only the nearest neighbours are listed, so longer bonds may be left out.", "The remaining notes are on the crystal's structure and ground state.", "The gap in r²SCAN is typically 20 to 30% too narrow, by our tests."], "caution": "Some of these results are doubtful; see the notes after them.", "values": {"host_band_gap_eV": 1.9, "stable_charges": [0], "transition_levels": [], "formation_energy_with_fermi_level_at_valence_band_top_eV": {"0": 0.04}, "formation_energy_with_fermi_level_in_mid_gap_eV": 0.04, "growth_for_these_energies": {"favours_the_defect": "most", "chemical_potentials_from_elements_at_0_K_eV": {"As": -0.56, "P": -0.81}, "in_equilibrium_with": ["solid ZnSiAs₂ from the Materials Project"]}}, "structure": {"cell": {"a": 11.867, "b": 5.424, "c": 5.443, "beta": 116.99}, "sites": [["Zn", "4c", 0.1287, 0, 0.8704], ["Si", "4c", 0.1269, 0.5136, 0.3824], ["As", "2a", 0, 0.2698, 0], ["P", "2b", 0, 0.7427, 0.5], ["P", "4c", 0.2499, 0.7595, 0.268]], "relaxed_in": "r²SCAN", "starting_structure": "a calculated one from the Materials Project"}, "ground_state": {"method": "r²SCAN", "program": "our DFT code", "energy_above_hull_meV_per_atom": 4, "magnetic_order": "none"}, "notes_on_the_results": {"notes": ["Charges from +2 to −2 were calculated, in a supercell of 48 atoms whose images lie 10.1 Å apart. There, at one k-point, VASP relaxed 14 defect structures with PBEsol, and then, with r²SCAN, the best at each charge that the defect held. A relaxation stops, often at its first step in the second functional, once it is predicted to gain under 4 meV more in the first or 8 meV in the second, and that gain is counted. One that runs out of steps may have up to 50 meV left. The size correction (after Kumagai and Oba) uses a static permittivity of 11.5 to 11.6 by axis. Of two sites it is on the one that is lowest at a charge of 0, by 0.05 eV in PBEsol. Its other charges were started only there, and on another site its levels may differ.", "Aligned by the mean electrostatic potential, HSE06's valence-band top lies 0.30 eV below r²SCAN's, and its conduction-band bottom 0.10 eV above r²SCAN's, whose gap is 1.50 eV with the supercell's settings. Unless it is said below, a deep level stays put while those edges move, so its depth changes by that edge's shift.", "The defect is neutral at every Fermi level, with no level in the gap.", "At a charge of 0, it has 2 Si at 2.35 Å and 2 Zn at 2.44 Å, where P had 2 Si at 2.26 Å and 2 Zn at 2.37 Å.", "These energies put the crystal 4 meV per atom above its competing phases, which is within the functional's error, so the chemical potentials are those at which those phases coexist."]}, "run_times": {"this_property": ["Our DFT code, r²SCAN single point (8 atoms, 60 k-points): 5 s on 4 vCPUs (Intel Xeon).", "Our DFT code, HSE06 single point with band energies (8 atoms, 5×5×5 k-mesh, bands at 3 k-points): 59 s on 16 vCPUs (Intel Xeon).", "Our DFT code, r²SCAN single point with band energies (8 atoms, 128 k-points, bands at 4 k-points): 8 s on 4 vCPUs (Intel Xeon).", "Our DFT code, r²SCAN DFPT Γ-point phonons, permittivity and Born charges with their ground state (8 atoms, 128 k-points, 320-point k-mesh for the field's response in a reduced basis): 3.0 min on 16 vCPUs (Intel Xeon).", "pydefect, finite-size charge corrections, 12 runs: 2 s each on 4 vCPUs (AMD EPYC), summing to 24 s.", "Its runs, timed or not, include those on the perfect crystal, and any on an element, but not those behind its hull of competing phases."]}}